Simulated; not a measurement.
{"film": "amorphous InGaZnO₄", "defect": "one H in an oxygen vacancy", "method": "Plane-wave PAW DFT in VASP 6.6.1, with the potentials In_d, Ga_d_GW, Zn, O and H, at 450 eV, in a periodic amorphous cell of about 72 metal atoms, made self-consistent at the one k-point (¼, ¼, ¼). Each run begins with a rough one in PBEsol, which in a charged cell gives a BRMIX warning, as it starts from neutral atoms. Every run is a single point at a structure that r²SCAN relaxed in our DFT code, in a cell that a learned potential had quenched. A defect's structure is a minimum from a search about one site. It needn't be the lowest there, nor its charge the stable one. The cell has one defect for about 100 O, and a uniform background cancels any charge. Its O are matched to the perfect film's by the least movement, which also names any vacant site, and a distance from the defect is from the nearest of that site and its H. r²SCAN and LAK are meta-GGAs, and HSE06 is a screened hybrid. A quadrupole coupling, as NMR sees it, is C_Q = eQV_zz/h, where V_zz is the largest principal value in size of the electric field gradient at the nucleus, with the atoms at rest and no spin. η is that tensor's asymmetry, from 0 to 1, and near 1 the sign of C_Q means little. Q is 2.85783 for ²H, −25.58 for ¹⁷O, 772 for ¹¹⁵In, 107 for ⁷¹Ga and 122 for ⁶⁷Zn, in mb (Pyykkö, Mol. Phys. 116, 1328, 2018), the last good to 8%. The cores are frozen, so their polarisation is left out. The atoms described are any H, any hydroxyl's O, the nearest metal to any H on metal and, where electrons are trapped, the nearby metal or pair of metals whose spheres gain most s electrons in r²SCAN. Beside an H, those must also match the metals that hold the electrons in our DFT code. If that leaves no O or no metal, the most changed one is added, which is that within 4 Å whose 1s level the defect moves most, up or down. In, Ga and Zn count as bonded to O within 2.65, 2.35 and 2.5 Å, and to H within 2.45, 2.2 and 2.25, and H to O within 1.3.", "film's_making": "The film is modelled by 8 cubic, periodic and stoichiometric cells of 168 atoms, with no surface and no hydrogen of their own. A learned potential cooled each from a melt, at 10 K/ps from 1,900 to 700 K, at no pressure. r²SCAN relaxed the cells to zero pressure, though a cube keeps a shear stress of about 1 GPa, and aged them: it put a vacancy (neutral, and +2) or a proton at each O, or a hydride beside each metal atom, relaxed, undid that and relaxed again, and kept any form that was over 0.04 eV lower with no O–O or metal–metal bond. A wider search can still find lower ones. A sputtered or ALD film isn't made so, and its structure may differ.", "known_errors": "Against PySCF's r²SCAN with all electrons in 11 small molecules, the gradients at In, Ga and Zn were on average 10 to 12% too small with the usual potentials, and 2 to 4% with semicore ones, which free the next s and p shells. With either they were about 4% too small at O, and 3% too large at H. In four cells of amorphous InGaZnO₄, semicore potentials raised In's by 10%, Ga's by 9% and Zn's by 4%. No value here is corrected for that. In five defects' cells with the usual potentials, a cutoff of 600 eV or four k-points moved an element's in r²SCAN by under 1% on average. No larger cell was tried, and no second code has repeated a film.", "lab_check": "Against seven measured couplings of Zn, Ga and O in crystalline oxides and hydroxides, r²SCAN's median miss was 20%, which misses our bar of 15%, LAK's 20% and HSE06's 18%. r²SCAN's were 20 to 26% too small at three Ga, 43% at the one Zn, and up to 17% too large at three O. With semicore potentials, which we tried afterwards, its median miss was 18%. We found none at In or H, or in a film.", "series": "Quadrupole couplings: single H atoms in oxygen vacancies in amorphous InGaZnO₄", "cell": {"name": "cell 2, site 148", "atoms_with_no_defect": "In24 Ga24 Zn24 O96", "side_Å": 12.93, "film's_density_g/cm³": 5.84}, "charge": "−1", "hydrogen_is": "H on metal", "metals_about_the_vacant_site_in_the_perfect_film": "In2GaZn", "atoms_within_4_Å_of_the_defect_or_described_below,_by_their_numbers_in_this_cell,_xyz_in_Å": "the vacant site: -1.06 0.39 0.16; H 167: 0.00 0.00 0.00; Ga 24: 0.64 1.30 -0.70; In 13: -0.66 -1.28 -1.36; In 5: -1.98 -0.55 1.74; Zn 64: -3.16 0.96 -0.12; O 93: 1.22 1.79 1.14; O 112: -0.07 0.62 -2.42; O 142: -0.87 -2.32 0.49; O 146: -2.57 -0.42 -1.71; O 129: 2.38 0.70 -1.30; O 131: 1.38 -2.28 -1.23; O 126: -2.82 2.85 0.44; O 120: 0.05 3.10 -0.93; Ga 30: 2.84 -1.14 -1.00; Zn 55: -1.90 1.01 -2.98; O 115: -0.55 -0.24 3.39; O 85: 3.12 -0.92 0.78; Zn 56: 0.89 -3.25 0.45; Zn 53: 0.56 1.44 3.10; Ga 33: -1.77 3.72 -0.81; In 21: 3.20 1.21 0.97; O 135: -2.49 2.70 -2.24; O 78: -4.66 0.28 1.09", "about_this_form": ["In r²SCAN this form's highest filled level lies over the conduction edge or within 0.3 eV of it, so in a larger cell the band may take its electrons.", "Its H is bonded as at charge +1, and metals nearby trap the two further electrons. Except in Ga-rich films with no In, such forms nearly always lie over their site's form at +1 in HSE06, even with the Fermi level at the conduction edge."], "nuclei": [{"nucleus": "²H of atom 167", "is": "an H on metal", "neighbours_(and_how_many_O_each_metal_has)": "Ga at 1.61 Å (4 O), In at 1.98 Å (5 O); nearest O at 2.45 and 2.50 Å", "C_Q_MHz": {"r²SCAN": 0.062, "LAK": 0.065, "HSE06": 0.063}, "η": {"r²SCAN": 0.52, "LAK": 0.51, "HSE06": 0.52}}, {"nucleus": "¹⁷O of atom 135", "is": "the most changed O within 4 Å", "neighbours_(and_how_many_O_each_metal_has)": "Ga at 1.80 Å (4 O), Ga at 1.90 Å (5 O), Zn at 1.93 Å (4 O)", "from_the_defect_Å": 3.62, "in_the_perfect_film": "Ga at 1.82 Å (4 O), Ga at 1.95 Å (5 O), Zn at 1.97 Å (4 O), Zn at 2.27 Å (6 O)", "moved_from_there_Å": 0.2, "in_the_perfect_film_in_r²SCAN": {"C_Q_MHz": 4.31, "η": 0.56}, "C_Q_MHz": {"r²SCAN": 5.27, "LAK": 4.97, "HSE06": 5.41}, "η": {"r²SCAN": 0.36, "LAK": 0.39, "HSE06": 0.36}}, {"nucleus": "⁷¹Ga of atom 24", "is": "the nearest metal to an H on metal", "neighbours": "O at 1.90, 1.94, 1.98 and 1.98 Å; H at 1.61 Å; nearest metal In at 2.97 Å", "from_the_defect_Å": 1.61, "in_the_perfect_film": "O at 1.89, 1.90, 1.94, 1.96 and 2.04 Å; nearest metal In at 2.98 Å", "moved_from_there_Å": 0.25, "in_the_perfect_film_in_r²SCAN": {"C_Q_MHz": -10.0, "η": 0.76}, "C_Q_MHz": {"r²SCAN": 13.9, "LAK": 14.0, "HSE06": 14.3}, "η": {"r²SCAN": 0.69, "LAK": 0.72, "HSE06": 0.7}}, {"nucleus": "¹¹⁵In of atom 5", "is": "a metal with a share of the trapped electrons", "neighbours": "O at 2.20, 2.25, 2.41 and 2.44 Å; nearest metal Zn at 2.67 Å", "from_the_defect_Å": 2.06, "in_the_perfect_film": "O at 2.12, 2.18, 2.18, 2.20, 2.27 and 2.30 Å; nearest metal Zn at 3.08 Å", "moved_from_there_Å": 0.19, "s_electrons_gained_in_r²SCAN": 0.3, "in_the_perfect_film_in_r²SCAN": {"C_Q_MHz": 114, "η": 0.64}, "C_Q_MHz": {"r²SCAN": -261, "LAK": -278, "HSE06": -278}, "η": {"r²SCAN": 0.58, "LAK": 0.54, "HSE06": 0.56}}, {"nucleus": "⁶⁷Zn of atom 64", "is": "a metal with a share of the trapped electrons", "neighbours": "O at 1.99, 2.04, 2.04 and 2.19 Å; nearest metal In at 2.67 Å", "from_the_defect_Å": 2.19, "in_the_perfect_film": "O at 1.99, 2.05, 2.06, 2.13, 2.20 and 2.27 Å; nearest metal Zn at 2.86 Å", "moved_from_there_Å": 0.38, "s_electrons_gained_in_r²SCAN": 0.06, "in_the_perfect_film_in_r²SCAN": {"C_Q_MHz": 3.0, "η": 0.93}, "C_Q_MHz": {"r²SCAN": 9.0, "LAK": 9.7, "HSE06": 9.6}, "η": {"r²SCAN": 0.34, "LAK": 0.45, "HSE06": 0.45}}], "other_atoms_within_4_Å": {"columns": "the atom (and its neighbours), its distance from the defect in Å, C_Q in MHz in the perfect film in r²SCAN, the same here in r²SCAN, LAK and HSE06, and η here in r²SCAN", "rows": ["In 13 (5 O and 1 H, was 6 O) 1.98 185 140 138 146 0.53", "O 93 (In2GaZn) 2.45 2.00 2.31 2.16 2.43 0.42", "O 112 (In2GaZn) 2.50 2.19 1.51 1.42 -1.65 0.98", "O 142 (In3Zn) 2.52 0.63 -1.06 1.02 1.20 0.98", "O 146 (InZn3) 2.53 -2.59 -1.93 -1.87 -1.94 0.76", "O 129 (In3Ga2) 2.80 2.49 -2.68 -2.65 -2.67 0.82", "O 131 (In2GaZn) 2.94 1.75 2.19 2.07 2.25 0.20", "O 126 (InGaZn) 3.03 3.93 4.47 4.07 4.72 0.33", "O 120 (In2Ga2) 3.12 -2.36 -2.93 -2.80 -3.01 0.53", "Ga 30 (4 O) 3.22 -16.4 -20.2 -20.2 -21.1 0.71", "Zn 55 (4 O) 3.31 -22.3 17.5 -17.5 -18.0 0.99", "O 115 (InGaZn2) 3.33 -2.08 2.27 2.30 2.35 0.76", "O 85 (In2Ga) 3.35 3.72 3.83 3.52 4.04 0.79", "Zn 56 (4 O) 3.40 -19.4 -17.6 -17.8 -18.2 0.77", "Zn 53 (4 O) 3.46 20.0 19.9 20.2 20.3 0.44", "Ga 33 (5 O) 3.54 -18.3 -14.4 -14.5 -15.0 0.80", "In 21 (5 O) 3.55 -202 213 211 225 0.98", "O 78 (InGaZn2, was In2Zn2) 3.71 2.96 -1.89 -1.86 -2.05 0.77"]}, "run_times": ["r²SCAN ground state, with core levels and field gradients, in VASP, 2 runs (168 atoms): 1,279 to 1,333 s each on 16 vCPUs (AMD EPYC, Intel Xeon).", "LAK ground state, with core levels and field gradients, in VASP (168 atoms): 922 s on 16 vCPUs (AMD EPYC).", "HSE06 ground state, with core levels and field gradients, in VASP (168 atoms): 3,325 s on 16 vCPUs (Intel Xeon)."]}